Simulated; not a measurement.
{"formula": "SrAg2V4O12", "space_group": "P4/nbm", "property": "core-level shift in X-ray photoemission", "of": {"line": "Ag 3d", "reference": "silver, in space group 225"}, "method": {"name": "r²SCAN without spin–orbit coupling, with a core electron taken out of one atom in a supercell of 76 atoms, and the valence electrons relaxed (ΔSCF). Our own script subtracts the reference crystal's result", "program": "VASP 6.6.1, with our DFT code and pydefect 0.10.1 for a charged supercell's images", "known_error": "In our tests on 16 lines of oxides with a gap, 11 shifts were 0.4 to 1.5 eV above the measured ones, by 1.1 on average, and the others, which were Ti's and those of the narrow-gap Bi₂O₂Se, were up to 0.8 below them."}, "notes": ["The hole leaves the supercell charged. The screening part includes a correction of +0.44 eV for its periodic images, with the electrons' permittivity of 4.5 that our DFT code gives in r²SCAN.", "Counted from the valence band's top, as the known error's measurements of such crystals are too, a shift tells as much of that top as of the atom's charge. Counted from the Fermi level, as most spectra are, the line would lie higher by up to that top's real distance from the conduction band. The top is r²SCAN's, whose error differs between kinds of state, so a small shift between two crystals with unlike tops may be the functional's.", "A positive shift is a higher binding energy than the reference's. The initial-state part is from the level's depth in the ground state, and the screening part is positive where the hole is screened less well than in the reference. Satellites, vibrations and surfaces are left out.", "The level's depth is from the crystal's own cell, and the screening part from two runs of the supercell with the same settings, with the hole and without. There the hole's atom is a species of its own, and the others may have softer PAW files.", "The reference was calculated at its measured structure.", "The remaining notes are on the crystal's structure and ground state.", "r²SCAN puts Cu's and Ag's filled d levels too high, so such a compound's gap is typically 0.8 to 1.5 eV too narrow, and can close."], "values": {"binding_energy_from_the_valence_band_top_eV": 366.21, "binding_energy_shift_eV": -2.09, "initial_state_part_eV": -3.4, "screening_part_eV": 1.31, "counted_from": "the valence band's top", "reference_counted_from": "the Fermi level"}, "structure": {"origin_choice": 2, "cell": {"a": 10.543, "c": 4.976}, "sites": [["Ag", "4e", 0, 0, 0], ["Sr", "2a", 0.25, 0.25, 0], ["V", "8l", 0.5332, 0.25, 0.5], ["O", "8m", 0.1336, 0.8664, 0.3458], ["O", "16n", 0.0529, 0.1796, 0.2652]], "relaxed_in": "r²SCAN", "starting_structure": "a calculated one from the Materials Project"}, "ground_state": {"method": "r²SCAN", "program": "our DFT code", "energy_above_hull_meV_per_atom": 0, "magnetic_order": "none"}, "run_times": {"this_property": ["Our DFT code, r²SCAN DFPT permittivity and Born charges with their ground state (38 atoms, 32 k-points, further k-points of its own for the field's response): 46 s on 16 vCPUs (AMD EPYC).", "pydefect, image-charge correction: 2 s on 4 vCPUs (AMD EPYC).", "Its runs, timed or not, include those on its reference."]}}